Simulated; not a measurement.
{"formula": "MnTiO4", "space_group": "P2_1/c", "property": "infrared spectrum", "method": {"name": "r²SCAN+U (U = 1.7 eV on Mn and 1.4 eV on Ti), from the harmonic vibrations at Γ and the Born charges, with those charges from Berry phases, and with the electronic permittivity in HSE06", "program": "dft", "known_error": "In our tests of r²SCAN on 200 measured infrared and Raman lines of 41 crystals, half of the frequencies were within 1.6% and nine in ten within 7%, soft ones worst, but no intensity was compared with a measurement; none of those tests was on a magnet."}, "notes": ["In our tests HSE06's electronic permittivity was 5% below the measured one in MnO, and 7 to 25% below PBEsol+U's in four oxides.", "By symmetry, the optical modes are 6Ag + 6Bg, seen in Raman spectra alone; and 11Au + 10Bu, seen in infrared spectra alone.", "Only a few kinds of bond are examined in naming a mode's motion, so it may also stretch others.", "The lines are at their harmonic, transverse frequencies. Stability away from Γ wasn't calculated. Intensities are areas, averaged over directions and for a mole of the formula as it's written. A relative one has the largest as 100, and is null where symmetry forbids the line. Brackets give the direction of the field that is absorbed. Only the main shares of the kinetic energy are given.", "The remaining notes are on the crystal's structure and ground state.", "In our tests on oxides, the gap in r²SCAN with a U missed measured ones by 0.5 eV on average, and was about as often too wide as too narrow.", "r²SCAN+U can choose the wrong magnetic order, or give one to a crystal that really has none."], "caution": "Some of these results are doubtful; see the notes after them.", "values": {"infrared_active_lines": 21, "strongest_line_cm-1": 372, "its_intensity_km_per_mol": 1933, "total_intensity_km_per_mol": 11873, "highest_polar_longitudinal_frequency_cm-1": 809, "lines": [{"frequency_cm-1": 128, "symmetry": "Au (∥ b)", "relative_intensity": 7, "raman_active": false, "kinetic_energy": "Ti 67%, Mn 28%"}, {"frequency_cm-1": 135, "symmetry": "Bu (⊥ b)", "relative_intensity": 31, "raman_active": false, "kinetic_energy": "Ti 68%, Mn 21%"}, {"frequency_cm-1": 144, "symmetry": "Ag", "relative_intensity": null, "raman_active": true, "kinetic_energy": "O 100%"}, {"frequency_cm-1": 147, "symmetry": "Au (∥ b)", "relative_intensity": 30, "raman_active": false, "kinetic_energy": "Ti 74%"}, {"frequency_cm-1": 177, "symmetry": "Bu (⊥ b)", "relative_intensity": 14, "raman_active": false, "kinetic_energy": "Ti 58%, Mn 36%"}, {"frequency_cm-1": 212, "symmetry": "Au (∥ b)", "relative_intensity": 2, "raman_active": false, "kinetic_energy": "Mn 53%, Ti 30%, O 17%"}, {"frequency_cm-1": 270, "symmetry": "Bu (⊥ b)", "relative_intensity": 33, "raman_active": false, "kinetic_energy": "O 84%"}, {"frequency_cm-1": 306, "symmetry": "Au (∥ b)", "relative_intensity": 11, "raman_active": false, "kinetic_energy": "O 85%"}, {"frequency_cm-1": 314, "symmetry": "Ag", "relative_intensity": null, "raman_active": true, "kinetic_energy": "O 100%"}, {"frequency_cm-1": 315, "symmetry": "Bg", "relative_intensity": null, "raman_active": true, "kinetic_energy": "O 100%"}, {"frequency_cm-1": 326, "symmetry": "Au (∥ b)", "relative_intensity": 57, "raman_active": false, "kinetic_energy": "O 54%, Mn 38%"}, {"frequency_cm-1": 339, "symmetry": "Bu (⊥ b)", "relative_intensity": 54, "raman_active": false, "kinetic_energy": "O 62%, Mn 25%"}, {"frequency_cm-1": 372, "symmetry": "Bu (⊥ b)", "relative_intensity": 100, "raman_active": false, "kinetic_energy": "O 41%, Mn 37%, Ti 22%"}, {"frequency_cm-1": 373, "symmetry": "Au (∥ b)", "relative_intensity": 16, "raman_active": false, "kinetic_energy": "Mn 42%, O 30%, Ti 28%"}, {"frequency_cm-1": 377, "symmetry": "Bu (⊥ b)", "relative_intensity": 100, "raman_active": false, "kinetic_energy": "O 48%, Ti 39%", "motion": "stretches Ti–O"}, {"frequency_cm-1": 423, "symmetry": "Au (∥ b)", "relative_intensity": 4, "raman_active": false, "kinetic_energy": "O 55%, Ti 28%, Mn 17%"}, {"frequency_cm-1": 430, "symmetry": "Bu (⊥ b)", "relative_intensity": 15, "raman_active": false, "kinetic_energy": "O 64%, Mn 28%"}, {"frequency_cm-1": 432, "symmetry": "Bg", "relative_intensity": null, "raman_active": true, "kinetic_energy": "O 100%"}, {"frequency_cm-1": 484, "symmetry": "Au (∥ b)", "relative_intensity": 1, "raman_active": false, "kinetic_energy": "O 95%", "motion": "stretches Mn–O and Ti–O"}, {"frequency_cm-1": 496, "symmetry": "Bg", "relative_intensity": null, "raman_active": true, "kinetic_energy": "O 100%", "motion": "stretches Ti–O"}, {"frequency_cm-1": 507, "symmetry": "Ag", "relative_intensity": null, "raman_active": true, "kinetic_energy": "O 100%"}, {"frequency_cm-1": 511, "symmetry": "Bu (⊥ b)", "relative_intensity": 31, "raman_active": false, "kinetic_energy": "O 59%, Mn 29%", "motion": "stretches Mn–O"}, {"frequency_cm-1": 520, "symmetry": "Au (∥ b)", "relative_intensity": 18, "raman_active": false, "kinetic_energy": "O 55%, Mn 32%", "motion": "stretches Ti–O"}, {"frequency_cm-1": 526, "symmetry": "Ag", "relative_intensity": null, "raman_active": true, "kinetic_energy": "O 100%", "motion": "stretches Ti–O"}, {"frequency_cm-1": 547, "symmetry": "Bg", "relative_intensity": null, "raman_active": true, "kinetic_energy": "O 100%", "motion": "stretches Mn–O"}, {"frequency_cm-1": 549, "symmetry": "Au (∥ b)", "relative_intensity": 47, "raman_active": false, "kinetic_energy": "O 58%, Mn 28%", "motion": "stretches Mn–O"}, {"frequency_cm-1": 558, "symmetry": "Bu (⊥ b)", "relative_intensity": 41, "raman_active": false, "kinetic_energy": "O 50%, Mn 32%, Ti 18%"}, {"frequency_cm-1": 583, "symmetry": "Bu (⊥ b)", "relative_intensity": 2, "raman_active": false, "kinetic_energy": "O 98%", "motion": "stretches Ti–O and Mn–O"}, {"frequency_cm-1": 584, "symmetry": "Au (∥ b)", "relative_intensity": 2, "raman_active": false, "kinetic_energy": "O 96%", "motion": "stretches Ti–O and Mn–O"}, {"frequency_cm-1": 639, "symmetry": "Ag", "relative_intensity": null, "raman_active": true, "kinetic_energy": "O 100%", "motion": "stretches Mn–O and Ti–O"}, {"frequency_cm-1": 660, "symmetry": "Bg", "relative_intensity": null, "raman_active": true, "kinetic_energy": "O 100%", "motion": "stretches Mn–O"}, {"frequency_cm-1": 677, "symmetry": "Ag", "relative_intensity": null, "raman_active": true, "kinetic_energy": "O 100%", "motion": "stretches Mn–O and Ti–O"}, {"frequency_cm-1": 797, "symmetry": "Bg", "relative_intensity": null, "raman_active": true, "kinetic_energy": "O 100%", "motion": "stretches Ti–O"}]}, "structure": {"cell": {"a": 5.368, "b": 4.506, "c": 5.353, "beta": 113.8}, "sites": [["Mn", "2a", 0, 0, 0], ["Ti", "2d", 0.5, 0, 0.5], ["O", "4e", 0.1473, 0.2012, 0.3433], ["O", "4e", 0.3423, 0.6856, 0.6452]], "relaxed_in": "r²SCAN+U (U = 1.7 eV on Mn and 1.4 eV on Ti)", "starting_structure": "a calculated one from the Alexandria database"}, "ground_state": {"method": "r²SCAN+U", "program": "dft", "energy_above_hull_meV_per_atom": 18, "magnetic_order": "antiferromagnetic"}, "notes_on_the_results": {"notes": ["The second strongest line, at 377 cm⁻¹, is 100% as strong as the strongest, so a small error could make them change places.", "The Born charges, as means over directions and each element's atoms, are 5.09 for Mn, 6.63 for Ti and −2.93 for O. A line's dipole needn't follow from the mean Born charges, since their principal values run from 3.81 to 6.02 for Mn, from 4.97 to 7.75 for Ti and from −4.50 to −1.03 for O."]}, "run_times": {"this_property": ["r²SCAN+U finite-difference Γ-point phonons with their ground state (24 atoms, 96 k-points, spin-polarised): 18 min on 16 vCPUs (AMD EPYC).", "r²SCAN+U single point with Berry-phase polarisation, 15 runs (24 atoms, 224 k-points, spin-polarised): 2.1 to 5.5 min each on 16 vCPUs, summing to 58 min.", "r²SCAN+U single point with Berry-phase polarisation, 4 runs (24 atoms, 224 k-points, spin-polarised): 34 to 35 s each on one H100 GPU, summing to 2.3 min.", "HSE06 single point (24 atoms, 32 k-points, spin-polarised): 44 s on 16 vCPUs (AMD EPYC).", "HSE06 DFPT permittivity and Born charges with their ground state (24 atoms, 32 k-points, spin-polarised): 50 min on 32 vCPUs (Intel Xeon).", "Together these used 47 vCPU-hours and 2.3 min of an H100."]}}